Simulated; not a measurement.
{"formula": "Cs2S5O16", "space_group": "P2_1", "property": "band gap under pressure", "method": {"name": "r²SCAN, from cells of slightly less and more volume with the shape and atoms relaxed, at 0 K", "program": "dft", "known_error": "In our tests of r²SCAN on nine mostly stiff crystals without moments, the gap's dE/d ln V was on average 1.0 eV from the measured one and its dE/dP 7 meV per GPa, though a soft crystal's error per GPa can be many times that."}, "notes": ["The remaining notes are on the crystal's structure and ground state.", "The gap in r²SCAN is typically 20 to 30% too narrow, by our tests."], "structure": {"cell": {"a": 9.038, "b": 8.747, "c": 9.88, "beta": 101.46}, "sites": [["Cs", "2a", 0.1172, 0, 0.3548], ["Cs", "2a", 0.3604, 0.2471, 0.8982], ["S", "2a", -0.0007, 1.0005, 0.7232], ["S", "2a", 0.123, 0.8064, 0.9842], ["S", "2a", 0.3048, 0.4397, 0.2325], ["S", "2a", 0.3426, 0.6396, 0.713], ["S", "2a", 0.4716, 0.6301, 0.4467], ["O", "2a", 0.0051, 0.3378, 0.9546], ["O", "2a", 0.0327, 0.3676, 0.3604], ["O", "2a", 0.0329, 0.1414, 0.663], ["O", "2a", 0.1124, 0.6804, 0.8904], ["O", "2a", 0.1093, 0.9781, 0.8573], ["O", "2a", 0.1575, 0.5433, 0.2159], ["O", "2a", 0.2284, 0.5346, 0.6487], ["O", "2a", 0.266, 0.2826, 0.2169], ["O", "2a", 0.2685, 0.8497, 0.0605], ["O", "2a", 0.3219, 0.7992, 0.6871], ["O", "2a", 0.3647, 0.7471, 0.3983], ["O", "2a", 0.3809, 0.4619, 0.3889], ["O", "2a", 0.3912, 0.5106, 0.1444], ["O", "2a", 0.3888, 0.1261, 0.5997], ["O", "2a", 0.4396, 0.5916, 0.8385], ["O", "2a", 0.4955, 0.5958, 0.5969]], "relaxed_in": "r²SCAN", "starting_structure": "a calculated one from the Materials Cloud three-dimensional crystals database, as copied in the data set Massive Atomic Diversity"}, "values": {"gap_slope_with_pressure_meV_per_GPa": 90.0, "gap_slope_with_log_volume_eV": -1.21, "least_direct_gap_slope_with_log_volume_eV": -1.21, "hydrostatic_bulk_modulus_GPa": 13.5}, "ground_state": {"method": "r²SCAN", "program": "dft", "energy_above_hull_meV_per_atom": 0, "band_gap_eV": 5.37, "magnetic_order": "none"}, "notes_on_the_results": {"notes": ["With 2% less and more volume (steps of 0.02 in ln V), and the shape and atoms relaxed, the pressure changes by +0.29 and −0.25 GPa, which is a bulk modulus of 13.5 GPa. Each 1% of volume changes a by 0.24%, b by 0.47% and c by 0.29%, and the angles too.", "The r²SCAN gap changes by +24 meV when squeezed and by −24 meV when stretched, so dE/d ln V is −1.21 eV and dE/dP is 90.0 meV per GPa.", "The gap stays direct, so the least direct gap has nearly the same slope."]}, "run_times": {"this_property": ["r²SCAN relaxation in a fixed cell, 9 runs (46 atoms, 60 k-points): from 73 s (2 steps) to 6.0 min (10 steps) on 16 vCPUs, summing to 30 min.", "r²SCAN single point with band energies, 3 runs (46 atoms, 18 k-points, bands at 22 k-points): 32 to 46 s each on 16 vCPUs, summing to 1.9 min.", "Together these used 8.5 vCPU-hours."]}}